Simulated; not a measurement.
{"formula": "Sr2ScMg3Sn4", "space_group": "P-4m2", "property": "orbital make-up of the electronic states", "method": {"name": "r²SCAN, with Löwdin's projections of the states", "program": "our DFT code", "known_error": "In our tests on 61 crystals, our DFT code and VASP agreed within 0.05 eV on a centre and 1 point on a share nine times in ten, but another choice of orbitals often changes a share by 10 to 60% of itself, and typically moves a centre by 0.1 eV, or by 0.3 for an early metal's d and 0.7 for a metal's p."}, "notes": ["Our DFT code projects the states on free atoms' orbitals, made orthogonal by Löwdin's method, and our own script averages over energy, so counts and shares are approximate.", "A shell's centre is the mean energy of the middle 80% of its filled states, over all its element's atoms, and its marks are the means around their 10% and 90% points. Its count includes its share of the bonds, so a formally empty shell has one too.", "Energies are from the Fermi level, and states are counted down to −17 eV. A shell may have gaps between its marks, so its centre is a mean and needn't be a level. Weight in a distant band can pull a mark far out, and the centre too.", "Densities of states are of both spins, and are converged to about 5%, except beside narrow peaks and in dips. Those at the Fermi level are averaged over about 0.1 eV, so beside a steep edge they take in its tail.", "The rest of the states lies in shells that aren't named, such as most elements' outer s, or in no orbital, as between the atoms. Most metals' empty p shells aren't projected on, so their neighbours' counts and shares take in part of that weight.", "The empty d shell of Sr is projected on for the shares, and not for the counts.", "The d shells of Sr and Sc are wide enough to take in part of the neighbours' states, so their weight in the filled states and at the Fermi level can be too high.", "These states are calculated without spin–orbit coupling, which would split Sn 5p."], "values": {"filled_shells": {"Sc 3d": {"electrons_per_atom": 1.8, "centre_eV": -1.79, "lower_mark_eV": -4.8, "upper_mark_eV": -0.6}, "Sn 5s": {"electrons_per_atom": 1.7, "centre_eV": -7.57, "lower_mark_eV": -9.0, "upper_mark_eV": -3.9}, "Sn 5p": {"electrons_per_atom": 3.9, "centre_eV": -2.36, "lower_mark_eV": -4.5, "upper_mark_eV": -1.1}}, "states_at_the_fermi_level_per_eV_per_atom": 0.3, "mean_states_per_eV_per_atom_in_ranges_from_the_fermi_level": {"−1.5 to 0 eV": 0.36, "−0.3 to 0 eV": 0.21, "0 to 0.3 eV": 0.39, "0 to 1.5 eV": 0.64}, "shares_at_the_fermi_level_percent": {"Sc 3d": 33, "Sn 5p": 25, "Sr 4d": 17, "Sn 5s": 4, "the rest": 21}, "states_at_the_fermi_level_per_eV_per_atom_of_its_element": {"Sr 4d": 0.25, "Sc 3d": 0.98, "Sn 5s": 0.032, "Sn 5p": 0.18}}, "structure": {"cell": {"a": 4.899, "c": 11.867}, "sites": [["Sr", "2g", 0, 0.5, 0.2699], ["Sc", "1a", 0, 0, 0], ["Mg", "1b", 0.5, 0.5, 0], ["Mg", "2g", 0, 0.5, 0.6288], ["Sn", "1c", 0.5, 0.5, 0.5], ["Sn", "1d", 0, 0, 0.5], ["Sn", "2g", 0, 0.5, 0.8637]], "relaxed_in": "r²SCAN", "starting_structure": "a calculated one from the Alexandria database"}, "ground_state": {"method": "r²SCAN", "program": "our DFT code", "energy_above_hull_meV_per_atom": 63, "magnetic_order": "none"}, "notes_on_the_results": {"notes": ["Within 1.5 eV of the Fermi level the density of states, per eV and atom and averaged over about 0.1 eV, is highest (1.00) at +1.10 eV. Within 1.5 eV of the Fermi level it is lowest (0.11) at −0.50 eV."]}, "run_times": {"this_property": ["Our DFT code, r²SCAN single point with density of states, 2 runs (10 atoms, 147 k-points, 1,176-point k-mesh for the density of states): 31 to 38 s each on 16 vCPUs (AMD EPYC).", "Of these, the runs added for the analysis of the shells (methods run: r²SCAN) used 8.3 vCPU-minutes.", "Of these, the runs added for the analysis of the Fermi level (methods run: r²SCAN) used 10 vCPU-minutes.", "A calculation may also rest on runs that weren't added for it."]}}